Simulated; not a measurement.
{"material": "amorphous Si₃₉Te₆₁", "nominal_atomic_percent": {"Si": 39.0, "Te": 61.0}, "how_its_cells_were_made": "A learned potential (a NEP) cooled 6 melts of about 100 atoms (starting temperature 1200 K) at 0.7 K/ps, under 0.3 GPa, and another, PET-MAD, annealed them. VASP, in r²SCAN+rVV10 without spin, then relaxed each glass's atoms and volume at 0 K. The melts were cooled under a load, which was chosen to bring six trial glasses near their measured densities. So fast a quench leaves more disorder than a real glass has, and the composition may really crystallise or unmix.", "cell": "Number 6 of 6. One cell's values scatter about the glass's.", "atoms_in_the_cell": {"Si": 39, "Te": 61}, "structure": {"method": "A learned potential's quench, last relaxed in r²SCAN+rVV10 by our DFT code.", "cubic_cell_side_angstrom": 15.204, "positions_angstrom": {"Si": [[12.92, 2.87, 8.07], [3.93, 7.66, 5.89], [2.33, 11.59, 13.08], [2.3, 9.77, 1.41], [7.13, 6.26, 1.85], [0.51, 12.71, 14.07], [5.55, 5.51, 8.47], [14.17, 3.02, 13.38], [1.95, 9.42, 8.3], [14.67, 4.02, 1.52], [2.02, 8.34, 4.67], [6.83, 14.78, 1.66], [14.71, 3.5, 3.76], [2.86, 1.06, 7.17], [10.29, 6.66, 13.62], [8.09, 5.82, 13.56], [1.28, 2.62, 13.72], [5.93, 6.87, 4.92], [8.23, 12.61, 11.73], [8.9, 4.77, 1.35], [12.66, 1.17, 9.6], [9.79, 1.89, 7.81], [6.21, 3.24, 8.86], [1.15, 10.21, 11.45], [8.35, 13.04, 2.29], [12.72, 2.19, 5.85], [14.15, 11.0, 14.26], [9.18, 9.16, 11.09], [11.16, 10.35, 5.99], [13.74, 12.26, 1.78], [8.26, 13.36, 13.96], [4.77, 14.8, 4.96], [10.44, 10.51, 9.65], [2.39, 1.59, 10.52], [1.27, 6.78, 3.02], [7.49, 5.6, 11.33], [1.01, 1.7, 8.58], [12.15, 12.23, 3.57], [2.21, 14.87, 11.96]], "Te": [[5.28, 6.58, 10.73], [7.44, 2.24, 6.9], [2.59, 3.71, 11.82], [9.27, 6.87, 10.03], [2.64, 0.58, 14.26], [12.57, 4.45, 4.67], [15.02, 13.98, 12.01], [3.9, 13.02, 11.66], [12.63, 9.33, 9.12], [10.32, 9.17, 13.36], [3.87, 10.81, 14.92], [4.49, 14.22, 2.53], [14.31, 5.52, 13.06], [1.02, 11.54, 9.29], [13.02, 12.09, 5.95], [0.34, 8.54, 6.53], [2.87, 10.55, 3.73], [10.68, 0.75, 5.71], [6.91, 1.87, 2.75], [11.73, 8.07, 6.84], [10.85, 10.08, 3.47], [13.01, 2.56, 0.38], [2.76, 7.34, 1.04], [14.07, 9.46, 12.33], [6.99, 10.38, 11.25], [1.84, 3.77, 0.69], [5.34, 5.08, 3.25], [14.86, 9.92, 1.3], [6.19, 14.76, 14.44], [14.55, 15.0, 8.55], [10.86, 6.31, 0.85], [4.56, 1.16, 9.19], [12.05, 12.03, 15.12], [10.1, 14.93, 14.05], [9.42, 3.05, 3.14], [10.8, 4.21, 8.12], [3.33, 5.62, 7.34], [1.67, 4.68, 4.36], [7.53, 8.19, 3.46], [1.88, 8.01, 10.41], [6.53, 7.33, 14.83], [7.05, 14.11, 5.88], [8.16, 3.51, 14.52], [0.4, 13.88, 1.13], [12.43, 1.76, 12.03], [2.85, 13.87, 6.4], [10.28, 0.16, 9.61], [4.21, 2.08, 5.3], [14.14, 6.5, 2.04], [9.24, 11.17, 7.5], [15.14, 3.99, 8.43], [7.68, 3.1, 10.87], [7.35, 11.87, 4.3], [4.3, 9.68, 7.36], [10.8, 12.37, 11.37], [7.21, 14.3, 10.27], [14.76, 1.18, 4.72], [11.84, 5.74, 11.81], [8.16, 11.38, 0.44], [10.69, 14.1, 2.62], [7.36, 6.44, 6.96]]}}, "density": {"method": "The volume that VASP's r²SCAN+rVV10 gave after the learned potential's quench.", "known_error": "It was about 4% under the measured density in 32 chalcogenide glasses and films.", "g_per_cm3": 4.2}, "thermal_conductivity": {"method": "Calculated by the harmonic theory of Allen and Feldman, in r²SCAN+rVV10 without spin, by our plane-wave PAW DFT code. That relaxed the cell's atoms again at its volume, to 0.003 eV/Å, and found its force constants by perturbation theory, at 300 eV and Γ. They were interpolated to 4×4×4 wavevectors, with the long-ranged forces of the Born charges. A mode's diffusivity sums its couplings to the others by the heat flux, and we gave that sum's delta function a Gaussian's standard deviation of 0.37 meV, which is four spacings of the lower half of the modes. The modes have Bose–Einstein statistics, and the structure is frozen at every temperature. Anharmonicity, the long free paths of sound waves, any electrons' heat and a film's interfaces are left out.", "known_error": "It usually reads low, and it failed its check on changes. For about 35 chalcogenide glasses and films at room temperature, it gave a median of about 0.75 of the measured value, and 0.6 to 1.15 for eight in ten. Most bulk selenides read about 0.7, as did Ge₂Sb₂Te₅, the best-measured film, while one laboratory's films and two Te-rich glasses mostly read high. It followed the changes among bulk Ge–Ga–Se glasses, but among like tellurides it did worse than assuming none. Other temperatures are unchecked, and many such glasses soften or crystallise below 600 K.", "at_300_k_w_per_m_k": 0.134, "along_x_y_and_z_at_300_k_w_per_m_k": [0.117, 0.105, 0.179], "by_temperature_w_per_m_k": {"100 K": 0.117, "150 K": 0.125, "200 K": 0.129, "250 K": 0.132, "300 K": 0.134, "400 K": 0.136, "500 K": 0.136, "600 K": 0.137}}, "dielectric_response": {"method": "Perturbation theory in r²SCAN+rVV10 by our DFT code, on one shifted k-point, with the ions' part from the harmonic modes at Γ. One soft mode can dominate that part in a cell.", "known_error": "These weren't checked against measurements, and defect levels in a quenched cell's gap can inflate them. In 99 chalcogenide cells the electronic constant was a median 6% above that of a method in VASP, and the static one 9%. In this cell, the program warned that the k-points may be too few for this response.", "electronic_dielectric_constant": 8.62, "static_dielectric_constant": 11.1, "mean_born_charges_e": {"Si": 1.45, "Te": -0.93}}, "run_times": ["r²SCAN+rVV10 relaxation, perturbation theory with a field and Allen–Feldman sums in our DFT code (100 atoms): 863 s on 16 vCPUs (AMD EPYC)."]}